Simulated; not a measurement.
{"formula": "Pb2Cu3O2(NO3)2(SeO3)2", "space_group": "Cmc2_1", "property": "electric field gradients and quadrupole couplings", "method": {"name": "r²SCAN+U+rVV10 (U = 3 eV on Cu)", "program": "dft", "known_error": "In our tests on 74 crystals, none a known magnet or with a U, 83 quadrupole couplings lay typically 10% from the measured ones, but small ones can be far off, and in four salts with nearly degenerate d orbitals Fe's Mössbauer splittings were mostly 1.6 to 3 times too large."}, "notes": ["The gradients are for atoms at rest. Vzz is the tensor's principal value of largest size. A coupling is the size of eQVzz/h, for the isotope's tabulated quadrupole moment Q (Stone, IAEA, INDC(NDS)-0833, 2021). A site's number counts its element's sites in the structure's order.", "Spin–orbit coupling is left out, which can move the gradients at and beside Pb. In our tests it moved some heavy elements' by next to nothing, and Bi's in Bi₂Se₃ by over half.", "We haven't compared a gradient at Pb1 and Pb2 with measurement, so the known error doesn't cover it.", "The gradients are those of the magnetic state, whose order, uneven filling of the orbitals or slight distortion can give a site a gradient or an asymmetry that the structure's symmetry forbids. Where it makes a site's atoms differ, the largest is given. An NQR line leaves out the hyperfine field of that order, which would split it.", "The remaining notes are on the crystal's structure and ground state.", "In our tests on ten oxides and oxychlorides of divalent Cu, the gap in r²SCAN with a U missed measured ones by 0.4 eV on average, and was from 1.0 too narrow to 0.4 too wide.", "r²SCAN+U+rVV10 can choose the wrong magnetic order, or give one to a crystal that really has none.", "Where Cu is beyond divalent, the gap and the moments can be false: r²SCAN with a U gave both to LaCuO₃, whose films are paramagnetic metals (Wang et al., arXiv:2504.07369, 2025)."], "caution": "Some of these results are doubtful; see the notes after them.", "values": {"sites": {"Pb1": {"Vzz_1e21_V_per_m2": -28.3, "asymmetry": 0.74}, "Pb2": {"Vzz_1e21_V_per_m2": -22.3, "asymmetry": 0.76}, "Cu1": {"Vzz_1e21_V_per_m2": -7.59, "asymmetry": 0.19, "Vzz_axis": "along a", "isotope": "63Cu", "quadrupole_coupling_size_MHz": 40.4, "highest_NQR_line_MHz": 20.3}, "Cu2": {"Vzz_1e21_V_per_m2": -6.02, "asymmetry": 0.22, "Vzz_axis": "at 86° to its shortest bond (to O)", "isotope": "63Cu", "quadrupole_coupling_size_MHz": 32.0, "highest_NQR_line_MHz": 16.1}, "N1": {"Vzz_1e21_V_per_m2": -0.37, "asymmetry": 0.13, "isotope": "14N", "quadrupole_coupling_size_MHz": 0.183, "highest_NQR_line_MHz": 0.144}, "N2": {"Vzz_1e21_V_per_m2": -0.43, "asymmetry": 0.23, "isotope": "14N", "quadrupole_coupling_size_MHz": 0.213, "highest_NQR_line_MHz": 0.172}, "Se1": {"Vzz_1e21_V_per_m2": -37.6, "asymmetry": 0.01}, "Se2": {"Vzz_1e21_V_per_m2": -37.8, "asymmetry": 0.0}, "O1": {"Vzz_1e21_V_per_m2": -4.18, "asymmetry": 0.65, "isotope": "17O", "quadrupole_coupling_size_MHz": 2.59, "highest_NQR_line_MHz": 0.726}, "O2": {"Vzz_1e21_V_per_m2": 13.9, "asymmetry": 0.4, "isotope": "17O", "quadrupole_coupling_size_MHz": 8.63, "highest_NQR_line_MHz": 2.51}, "O3": {"Vzz_1e21_V_per_m2": 13.9, "asymmetry": 0.45, "isotope": "17O", "quadrupole_coupling_size_MHz": 8.61, "highest_NQR_line_MHz": 2.49}, "O4": {"Vzz_1e21_V_per_m2": -5.28, "asymmetry": 0.5, "isotope": "17O", "quadrupole_coupling_size_MHz": 3.27, "highest_NQR_line_MHz": 0.938}, "O5": {"Vzz_1e21_V_per_m2": 21.2, "asymmetry": 0.74, "isotope": "17O", "quadrupole_coupling_size_MHz": 13.1, "highest_NQR_line_MHz": 3.62}, "O6": {"Vzz_1e21_V_per_m2": 20.9, "asymmetry": 0.77, "isotope": "17O", "quadrupole_coupling_size_MHz": 12.9, "highest_NQR_line_MHz": 3.55}, "O7": {"Vzz_1e21_V_per_m2": 21.3, "asymmetry": 0.78, "isotope": "17O", "quadrupole_coupling_size_MHz": 13.2, "highest_NQR_line_MHz": 3.63}, "O8": {"Vzz_1e21_V_per_m2": 21.3, "asymmetry": 0.87, "isotope": "17O", "quadrupole_coupling_size_MHz": 13.2, "highest_NQR_line_MHz": 3.57}, "O9": {"Vzz_1e21_V_per_m2": 13.7, "asymmetry": 0.4, "isotope": "17O", "quadrupole_coupling_size_MHz": 8.49, "highest_NQR_line_MHz": 2.47}, "O10": {"Vzz_1e21_V_per_m2": 13.7, "asymmetry": 0.39, "isotope": "17O", "quadrupole_coupling_size_MHz": 8.46, "highest_NQR_line_MHz": 2.47}}}, "structure": {"cell": {"a": 5.62, "b": 12.385, "c": 19.278}, "sites": [["Pb", "4a", 0, 0.0318, 0], ["Pb", "4a", 0, 0.2672, 0.1961], ["Cu", "4a", 0, 0.1169, 0.3484], ["Cu", "8b", 0.2499, 0.3667, 0.3489], ["N", "4a", 0, 0.3559, 0.6446], ["N", "4a", 0, 0.4044, 0.0471], ["Se", "4a", 0, 0.0334, 0.7115], ["Se", "4a", 0, 0.2663, 0.486], ["O", "4a", 0, 0.035, 0.8765], ["O", "4a", 0, 0.0896, 0.251], ["O", "4a", 0, 0.1437, 0.4458], ["O", "4a", 0, 0.2689, 0.3218], ["O", "4a", 0, 0.2865, 0.6925], ["O", "4a", 0, 0.467, 0.9961], ["O", "8b", 0.1935, 0.3733, 0.0729], ["O", "8b", 0.1934, 0.3894, 0.6207], ["O", "8b", 0.2369, 0.0928, 0.7513], ["O", "8b", 0.2366, 0.3267, 0.4466]], "relaxed_in": "r²SCAN+U+rVV10 (U = 3 eV on Cu)", "starting_structure": "a calculated one from the Materials Project"}, "ground_state": {"method": "r²SCAN+U+rVV10", "program": "dft", "energy_above_hull_meV_per_atom": 19, "magnetic_order": "ferromagnetic", "kind_of_order_is_decided_in_this_method": false}, "notes_on_the_results": {"notes": ["By Löwdin's projections, Cu1's d orbitals hold 9.28 electrons, and dxy + dx²−y² − (dxz + dyz)/2 − dz² is −0.61, with z along the axis of Vzz; Cu2's d orbitals hold 9.30 electrons, and dxy + dx²−y² − (dxz + dyz)/2 − dz² is −0.58, with z along the axis of Vzz. These counts move charge from anions to cations, so they compare only between sites with like neighbours, and to about 0.03 electron. A positive imbalance makes Vzz more positive, but uneven p orbitals, which aren't counted, often outweigh it.", "Where the asymmetry is near 1, Vzz's sign and axis say little.", "The remaining notes are on the crystal's structure and ground state.", "The magnetic order is undecided, since the lowest states are too close to rank with confidence.", "The electrons with a U may settle in several states, and this is the lowest that a search found in this cell."]}, "run_times": {"this_property": ["r²SCAN+U+rVV10 single point with electric field gradients (46 atoms, 54 k-points, spin-polarised): 4.0 min on 16 vCPUs (AMD EPYC).", "r²SCAN+U+rVV10 single point (46 atoms, 54 k-points, spin-polarised): 4.2 min on 16 vCPUs (AMD EPYC).", "Together these used 2.2 vCPU-hours."]}}